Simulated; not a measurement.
{"formula": "IrCu5Al6", "space_group": "Immm", "property": "relaxed structure and formation energy", "method": {"name": "r²SCAN", "program": "dft", "known_error": "On alloys and other crystals with few anions or none in our tests, it missed measured formation enthalpies by 0.05 eV per atom and volumes by 1.5% on average. Its competing phases and elements may have used any of our builds. Put on one zero, their energies agreed within 0.13 meV per atom in nine of ten, but about one magnetic run in fifty ended in another state."}, "notes": ["A learned potential took the relaxation's first steps, and DFT finished it. No distortion of lower symmetry was looked for, except any that an order of spins or orbitals brings, so the crystal may be unstable against one.", "The values with spin–orbit coupling rest on a further run, with no atom moved. All the others leave it out.", "The hull is built from a list of measured and predicted phases of these elements, in the same method. Most of those were relaxed by a learned potential and then loosely by DFT, which in a few left the potential's cell as it was.", "In our tests the cohesive energies of 22 transition metals missed by 0.4 eV per atom on average, and a compound carries its elements' errors in proportion.", "The states at the Fermi level are averaged over about 0.1 eV.", "A label such as Cu1 counts that element's sites, in the structure's order.", "The formation energy is relative to fcc Ir, fcc Cu and fcc Al.", "Our list of phases has no other structure of this formula, so none was compared."], "values": {"formation_energy_eV_per_atom": -0.365, "energy_above_hull_meV_per_atom": 40, "cohesive_energy_eV_per_atom": 4.38, "band_gap_eV": 0.0, "states_at_fermi_level_per_eV_per_atom": 0.18, "unenhanced_sommerfeld_coefficient_mJ_per_K2_per_mol_of_atoms": 0.43, "density_g_per_cm3": 7.15, "volume_Å3_per_atom": 13.0, "magnetic_order": "none", "formation_energy_with_spin_orbit_eV_per_atom": -0.36, "band_gap_with_spin_orbit_eV": 0.0, "states_at_fermi_level_with_spin_orbit_per_eV_per_atom": 0.18, "dimensions_of_bonding": 3, "is_polar": false, "nearest_neighbours_Å": {"Cu–Al": 2.54, "Ir–Al": 2.58}, "neighbours": {"Ir": "8 Al at 2.58 Å and 6 Cu (4 at 2.96 and 2 at 2.98 Å)", "Cu1": "8 Al at 2.56 Å, 4 Cu at 2.96 Å and 2 Ir at 2.98 Å", "Cu2": "8 Al at 2.56 Å and 6 Cu (2 at 2.94, 2 at 2.96 and 2 at 2.98 Å)", "Cu3": "8 Al (2 at 2.54 and 6 at 2.58 Å), 4 Cu (2 at 2.94 and 2 at 2.98 Å) and 2 Ir at 2.96 Å", "Al1": "6 Cu (4 at 2.56 and 2 at 2.58 Å), 2 Ir at 2.58 Å and 6 Al (1 at 2.94, 4 at 2.96 and 1 at 3.02 Å)", "Al2": "7 Cu (1 at 2.54, 4 at 2.56 and 2 at 2.58 Å), 1 Ir at 2.58 Å and 6 Al at 2.94 to 3.02 Å"}, "lowest_mixture_of_other_formulas": [{"formula": "IrCu2Al4", "space_group": "Cmmm", "share_of_atoms": 0.583, "formation_energy_eV_per_atom": -0.528, "structure_is_from": "Alexandria"}, {"formula": "Cu9Al4", "space_group": "P-43m", "share_of_atoms": 0.217, "formation_energy_eV_per_atom": -0.23, "structure_is_from": "the Materials Project"}, {"formula": "CuAl", "space_group": "C2/m", "share_of_atoms": 0.2, "formation_energy_eV_per_atom": -0.238, "structure_is_from": "the Materials Project"}], "energy_above_that_mixture_meV_per_atom": 40}, "structure": {"cell": {"a": 4.18, "b": 5.964, "c": 12.511}, "sites": [["Ir", "2a", 0, 0, 0], ["Cu", "2d", 0.5, 0, 0.5], ["Cu", "4i", 0, 0, 0.3327], ["Cu", "4j", 0.5, 0, 0.1672], ["Al", "4h", 0, 0.2465, 0.5], ["Al", "8l", 0, 0.2528, 0.1673]], "relaxed_in": "r²SCAN", "before_relaxation": {"source": "a calculated one from the Alexandria database", "space_group": "C2/m", "cell": {"a": 13.435, "b": 5.576, "c": 4.486, "beta": 105.45}, "sites": [["Ir", "2a", 0, 0, 0], ["Cu", "2b", 0, 0.5, 0], ["Cu", "4i", 0.1714, 0, 0.7546], ["Cu", "4i", 0.3344, 0, 0.2613], ["Al", "4h", 0, 0.2479, 0.5], ["Al", "8j", 0.1672, 0.2508, 0.2348]]}}, "notes_on_the_results": {"notes": ["The crystal's relaxation began in space group C2/m with 12 atoms in the primitive cell, and ended within 0.03 Å of the higher symmetry of space group Immm.", "No lower state came from starting with parallel spins."]}, "run_times": {"relaxation_and_ground_state": ["The learned potential PET-MAD, first guess at the structure, which DFT may not use (12 atoms): 10 s on 4 vCPUs (AMD EPYC).", "r²SCAN single point, 2 runs (12 atoms): 11 s (192 k-points, light settings) and 15 s (64 k-points, spin-polarised) on 4 vCPUs (AMD EPYC).", "r²SCAN single point, 2 runs (12 atoms, 192 k-points, spin-polarised, light settings): 6 to 7 s each on 16 vCPUs (AMD EPYC).", "r²SCAN relaxation, 3 runs (12 atoms): from 13 s (243 k-points, 8 steps) to 14 s (576 k-points, 4 steps) on 16 vCPUs (AMD EPYC), summing to 41 s.", "r²SCAN single point with band energies (12 atoms, 320 k-points, bands at 374 k-points): 14 s on 16 vCPUs (AMD EPYC).", "r²SCAN single point with density of states (12 atoms, 135 k-points, 1,080-point k-mesh for the density of states): 10 s on 16 vCPUs (AMD EPYC).", "r²SCAN+SOC single point with density of states (12 atoms, 135 k-points, 1,080-point k-mesh for the density of states): 35 s on 16 vCPUs (AMD EPYC).", "Together these used 33 vCPU-minutes."]}}